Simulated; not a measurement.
{"formula": "Tl4AtCl3", "space_group": "Cmmm", "property": "refractive index and optical absorption", "method": {"name": "r²SCAN with spin–orbit coupling, by independent particles, with the shift that would give HSE06's gap without the coupling, and without excitons, local fields or phonons", "program": "dft", "known_error": "In our tests it missed 15 measured gaps of compounds of Tl, Pb or Bi by 0.4 eV on average, mostly too low, and eight refractive indices were 4% too high."}, "notes": ["Each transition is smeared by 0.1 eV, which limits how well an onset is placed.", "In our tests on five halides of Tl or Pb, HSE06's gap with the coupling was 0.4 to 1.0 eV narrower than the measured one.", "The remaining notes are on the crystal's structure and ground state.", "Nearly all the compounds of At from which the hull is built are copies of like elements' compounds, so a missing competing phase is likelier than usual.", "Spin–orbit coupling, left out unless a result names it, is strong in At. In our r²SCAN tests it raised four astatides' formation energies by 0.2 eV per At atom, lowered KAtF₄'s by as much, and narrowed the astatides' gaps by up to 0.9 eV.", "Without spin–orbit coupling, the gap in r²SCAN+rVV10 of a halide of Tl or Pb is typically about 10% too narrow.", "With spin–orbit coupling a gap in r²SCAN+rVV10 is usually too narrow, so it needn't be nearer the real one than the gap without."], "caution": "Some of these results are doubtful; see the notes after them.", "values": {"refractive_index_at_long_wavelengths": 2.34, "electronic_permittivity": 5.48, "refractive_index_at_589_nm": 2.65, "refractive_index_at_589_nm_by_polarisation": {"along a": 2.67, "along b": 2.59, "along c": 2.67}, "birefringence_at_long_wavelengths": 0.024, "birefringence_at_589_nm": 0.08, "abbe_number": null, "onset_of_direct_absorption_at_1_per_μm_eV": 2.11, "onset_above_band_gap_eV": 0.24, "onset_of_direct_absorption_at_10_per_μm_eV": 2.81, "direct_absorption_at_589_nm_per_μm": 0.94, "efficiency_of_an_ideal_solar_cell_0.5_μm_thick_by_direct_absorption_percent": 18.7}, "structure": {"cell": {"a": 9.128, "b": 13.111, "c": 4.695}, "sites": [["Tl", "4g", 0.2251, 0, 0], ["Tl", "4j", 0, 0.2385, 0.5], ["At", "2c", 0.5, 0, 0.5], ["Cl", "2d", 0, 0, 0.5], ["Cl", "4e", 0.25, 0.25, 0]], "relaxed_in": "r²SCAN+rVV10", "starting_structure": "a guess, made by putting other elements into another crystal's structure, with its cell estimated from like compounds, by learned potentials and a fit to DFT's volumes"}, "ground_state": {"method": "r²SCAN+rVV10", "program": "dft", "energy_above_hull_meV_per_atom": 56, "magnetic_order": "none"}, "notes_on_the_results": {"notes": ["Every transition is moved up by 0.35 eV, which without the coupling would make the least direct gap 2.40 eV, as in HSE06. The coupling narrows r²SCAN's least direct gap by 0.53 eV, to 1.52 eV, which the shift makes 1.87 eV. It narrows r²SCAN's band gap by 0.53 eV, and the same change turns the 2.40 eV in HSE06 into 1.87 eV.", "The absorption at 589 nm is rough: near that height above the edge, a sum on this k-mesh without the coupling is up to 110% off the converged absorption. The absorption that is given below without the coupling is the converged one.", "Some polarisation reaches 1 per μm at 2.06 eV, and at 2.33 eV all of them do, a spread of 0.26 eV. By axis, it is first reached at 2.06 eV along a, 2.33 eV along b and 2.11 eV along c.", "Up to 9 eV, the mean ε₂, smoothed by 0.1 eV, has peaks of 5.5 at 3.6 eV and 7.2 at 5.4 eV.", "Light of 589 nm lies above the direct gap, so the index there is the real part of a complex one, which we haven't tested and which can change fast with the wavelength. The mean index rises by 0.2537 from 656 to 486 nm, for an Abbe number of 6.5, which doesn't count, since the crystal absorbs at or near those wavelengths.", "Sunlight (AM1.5G) offers 17.8 mA/cm² above the band gap of 1.87 eV, of which a film 500 nm thick on a mirror, with no reflection at its front, absorbs 13.0. With only the radiative loss of a perfect absorber with that gap, a film's efficiency would be 18.7%.", "Without the coupling, by the same functional and shift, absorption would reach 1 per μm at 2.68 eV, which is 0.28 eV above its band gap of 2.40 eV; the spread between polarisations would be 0.25 eV; the index at 589 nm would be 2.40; a film's efficiency would be 8.8%."]}, "run_times": {"this_property": ["r²SCAN single point, 2 runs (8 atoms): 9 s (32 k-points) and 23 s (128 k-points) on 4 vCPUs (Intel Xeon).", "r²SCAN single point with band energies, 3 runs (8 atoms, 32 k-points): from 17 s (bands at 7 k-points) to 22 s (bands at 63 k-points) on 4 vCPUs (Intel Xeon), summing to 58 s.", "HSE06 single point with band energies (8 atoms, 45 k-points, bands at 3 k-points): 32 s on 16 vCPUs (Intel Xeon).", "r²SCAN+SOC single point with band energies (8 atoms, 32 k-points, with a search for the band edges over many further k-points): 1.7 min on 16 vCPUs (Intel Xeon).", "r²SCAN+SOC single point with independent-particle optics (8 atoms, 96 k-points, 2,592-point k-mesh for the optics, 98 empty bands): 62 min on 16 vCPUs (Intel Xeon).", "r²SCAN single point with independent-particle optics (8 atoms, 96 k-points, 2,592-point k-mesh for the optics, 49 empty bands): 3.2 min on 16 vCPUs (Intel Xeon).", "r²SCAN single point with independent-particle optics (8 atoms, 54 k-points, 49 empty bands, k·p interpolation between the k-points): 3.8 min on 4 vCPUs (Intel Xeon).", "Together these used 18 vCPU-hours."]}}